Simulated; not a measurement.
{"formula": "Mg2Ir5SiB2", "space_group": "P4/mbm", "property": "Bader charges", "method": {"name": "r²SCAN, with Bader's analysis of the density", "program": "our DFT code", "known_error": "In our tests on over 100 crystals, our DFT code's and VASP's mean charges of an element differed by 0.01 e in the median, and by about 0.3 e at most, in perchlorates, where our DFT code's match a calculation with all the electrons."}, "notes": ["Sites are numbered by element in the order of the structure's list, and are given only where an element's atoms differ by 0.05 e or more.", "A Bader charge is not an oxidation state: in a salt it's usually smaller, and in an alloy it also counts how the atoms share the space.", "Our own script averages the atoms' charges, and gives any maximum of the density on a bond between two like atoms of a non-metal or metalloid to those atoms.", "Electrons between the atoms, as in an electride, count as an atom's unless the density has a maximum there.", "The values leave out spin–orbit coupling."], "structure": {"cell": {"a": 9.336, "c": 2.893}, "sites": [["Mg", "4g", 0.1749, 0.6749, 0], ["Ir", "2c", 0, 0.5, 0.5], ["Ir", "8j", 0.0723, 0.2092, 0.5], ["Si", "2a", 0, 0, 0], ["B", "4g", 0.3741, 0.8741, 0]], "relaxed_in": "r²SCAN", "starting_structure": "a measured one from the Crystallography Open Database"}, "values": {"mean_charges_e": {"Mg": 1.66, "Ir": -0.93, "Si": 1.09, "B": 0.11}, "charges_of_unlike_sites_e": {"Ir1": -0.85, "Ir2": -0.95}, "mean_basin_volumes_Å3": {"Mg": 5.0, "Ir": 18.9, "Si": 8.9, "B": 6.4}}, "ground_state": {"method": "r²SCAN", "program": "our DFT code", "energy_above_hull_meV_per_atom": 0, "magnetic_order": "none"}, "run_times": {"this_property": ["Our DFT code, r²SCAN single point with Bader charges (20 atoms, 352 k-points): 23 s on 16 vCPUs (AMD EPYC)."]}}